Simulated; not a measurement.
{"formula": "LaAu2Sn", "space_group": "P6_3/mmc", "property": "plasma frequency and Fermi velocity", "method": {"name": "r²SCAN", "program": "The DFT code and BoltzTraP2 26.3.1", "known_error": "In our tests on 28 metals, its plasma frequencies missed the measured ones by 13% in the median and were mostly too high, most of all in the magnets Fe and FeSn, at 1.7 and 2.6 times the measured."}, "notes": ["BoltzTraP2 interpolated the bands from 96 irreducible k-points. The sums over the Fermi surface are at 300 K, without spin–orbit coupling. The plasma frequency is Drude's, unscreened. All electrons are taken to have one mean free path λ, which isn't calculated. Correlations that make electrons heavier are left out."], "structure": {"cell": {"a": 4.76, "c": 9.847}, "sites": [["La", "2c", "1/3", "2/3", 0.25], ["Au", "4f", "1/3", "2/3", 0.5975], ["Sn", "2a", 0, 0, 0]], "relaxed_in": "r²SCAN", "starting_structure": "a calculated one from the Open Quantum Materials Database"}, "values": {"plasma_frequency_eV": 4.21, "rms_fermi_velocity_1e5_m_per_s": 5.66, "resistivity_times_mean_free_path_1e-16_ohm_m2": 17.0, "lowest_plasma_frequency_eV": 2.78, "highest_plasma_frequency_eV": 4.77, "resistivity_times_mean_free_path_along_best_axis_1e-16_ohm_m2": 13.6, "resistivity_times_mean_free_path_along_worst_axis_1e-16_ohm_m2": 34.2}, "ground_state": {"method": "r²SCAN", "program": "dft", "energy_above_hull_meV_per_atom": 1, "magnetic_order": "none"}, "notes_on_the_results": {"notes": ["The plasma frequency is 4.77 eV in the ab plane and 2.78 along c, with a root mean square of 4.21. On their own k-mesh, these sums have 0.51 states per eV and atom at the Fermi level.", "The resistivity times λ is 13.6 × 10⁻¹⁶ Ω m² in the ab plane and 34.2 along c, with a harmonic mean of 17.0."]}, "run_times": {"this_property": ["r²SCAN single point with band energies, 2 runs (8 atoms, 256 k-points): 16 s (bands at 42 k-points) and 18 s (bands at 96 k-points) on 4 vCPUs (AMD EPYC).", "r²SCAN single point with band energies (8 atoms, 256 k-points, bands at 320 k-points): 16 s on 16 vCPUs (AMD EPYC).", "BoltzTraP2, band interpolation and Boltzmann transport, 2 runs (8 atoms, 7 bands): 6 s (42 irreducible k-points) and 6 s (96 irreducible k-points) on 4 vCPUs (Intel Xeon).", "Together these used 7.3 vCPU-minutes."]}}